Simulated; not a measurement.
{"formula": "K2PdCl6", "space_group": "Fm-3m", "property": "vacancy", "of": {"defect": "K vacancy", "charge": 0}, "method": {"name": "r²SCAN supercell, relaxed in a fixed cell", "program": "dft", "known_error": "In 25 pure metals the vacancy's energy was 0.3 eV from the measured one on average and up to 1.1 eV off, and five vacancies other than O's in compounds with a gap were 0.2 to 1.1 eV too low; no alloy or metallic compound was checked, and of magnetic compounds only two oxides, whose O vacancies were 0.3 and 0.9 eV too high."}, "notes": ["It is in a supercell of 72 atoms that repeats every 13.8 Å.", "In the compound the chemical potential of K is at most its element's, and wherever it is lower, the vacancy costs less by as much.", "Only the neutral defect was calculated, though in a crystal with a gap a charged one may cost less.", "The remaining notes are on the crystal's structure and ground state.", "In our tests on compounds of Rh, Ir, Pd, Pt or Au with oxygen or a halogen, the gap in r²SCAN was typically 30 to 50% narrower than HSE06's, which may itself be too wide."], "caution": "Some of these results are doubtful; see the notes after them.", "values": {"formation_energy_with_its_atom_put_in_its_element_eV": 5.91, "the_same_with_no_atom_moved_eV": 5.97, "element_as": "bcc K (space group Im-3m)", "change_of_net_moment_muB": null}, "structure": {"cell": {"a": 9.758}, "sites": [["K", "8c", 0.25, 0.25, 0.25], ["Pd", "4a", 0, 0, 0], ["Cl", "24e", 0.2385, 0, 0]], "relaxed_in": "r²SCAN", "starting_structure": "a measured one from the Crystallography Open Database"}, "ground_state": {"method": "r²SCAN", "program": "dft", "energy_above_hull_meV_per_atom": 0, "magnetic_order": "none"}, "notes_on_the_results": {"notes": ["Relaxing moves the nearest atoms: 12 Cl by 0.05 Å outwards.", "It has no moment in this cell, where both spins share an odd number of electrons equally, though a lone vacancy would have at least one unpaired. The crystal's gap in r²SCAN is 1.33 eV, and the vacancy leaves 1.0 holes in the valence band or near it.", "Many real oxides, nitrides and halides trap a hole on one or two anions beside a cation's vacancy, and a functional without exact exchange tends to spread it. So such a vacancy's empty levels may lie much deeper in the gap, and nothing here shows that it is a shallow acceptor.", "A learned potential (PET-OMat) gave DFT its first guess, and found no other low minimum by pushing the atoms around this vacancy."]}, "run_times": {"this_property": ["The learned potential PET-OMat, relaxations of a supercell with a vacancy (71 atoms, 1 defect position): 47 s on 16 vCPUs (AMD EPYC).", "r²SCAN relaxation in a fixed cell, 2 runs (4 k-points, 4 steps): 15 s (72 atoms) and 21 s (71 atoms) on 16 vCPUs (AMD EPYC).", "r²SCAN single point, 3 runs (71 atoms): from 16 s (2×2×2 k-mesh) to 25 s (4 k-points, spin-polarised) on 16 vCPUs (AMD EPYC), summing to 65 s.", "r²SCAN single point, 3 runs: from 5 s (9 atoms, 32 k-points) to 27 s (71 atoms, 4 k-points) on 4 vCPUs (AMD EPYC), summing to 38 s.", "Together these used 42 vCPU-minutes.", "Its runs, timed or not, include those on the perfect crystal, but not any shared ones behind its element's energy."]}}